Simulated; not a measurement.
{"formula": "Ba3W2O9", "space_group": "R-3c", "property": "infrared spectrum", "method": {"name": "r²SCAN, from the harmonic vibrations at Γ and the Born charges", "program": "dft", "known_error": "In our tests of r²SCAN on 200 measured infrared and Raman lines of 41 crystals, half of the frequencies were within 1.6% and nine in ten within 7%, soft ones worst, but no intensity was compared with a measurement."}, "notes": ["By symmetry, the optical modes are 6A1g + 14Eg, seen in Raman spectra alone; 7A2u + 13Eu, seen in infrared spectra alone; and 6A1u + 8A2g, seen in neither.", "The lines are at their harmonic, transverse frequencies. Stability away from Γ wasn't calculated. Only some are described one by one, mostly the strongest. Intensities are areas, averaged over directions and for a mole of the formula as it's written. A relative one has the largest as 100, and is null where symmetry forbids the line. Brackets give the direction of the field that is absorbed. Only the main shares of the kinetic energy are given. A line with no motion named may still stretch bonds.", "The values leave out spin–orbit coupling.", "The remaining notes are on the crystal's structure and ground state.", "In a wide-gap oxide of Ti, V, Nb, Ta, Mo or W, the gap in r²SCAN is typically 0 to 15% below the measured edge of absorption, by our tests."], "values": {"infrared_active_lines": 20, "strongest_line_cm-1": 748, "its_intensity_km_per_mol": 3024, "total_intensity_km_per_mol": 9968, "highest_polar_longitudinal_frequency_cm-1": 854, "lines": [{"frequency_cm-1": 57, "symmetry": "Eg", "relative_intensity": null, "raman_active": true, "kinetic_energy": "Ba 88%"}, {"frequency_cm-1": 111, "symmetry": "Eu (⊥ c)", "relative_intensity": 35, "raman_active": false, "kinetic_energy": "Ba 55%, W 26%, O 19%"}, {"frequency_cm-1": 316, "symmetry": "A2u (∥ c)", "relative_intensity": 34, "raman_active": false, "kinetic_energy": "O 83%, W 16%", "motion": "bends W₂O₉ groups"}, {"frequency_cm-1": 325, "symmetry": "Eu (⊥ c)", "relative_intensity": 11, "raman_active": false, "kinetic_energy": "O 89%", "motion": "bends W₂O₉ groups"}, {"frequency_cm-1": 384, "symmetry": "Eu (⊥ c)", "relative_intensity": 43, "raman_active": false, "kinetic_energy": "O 91%"}, {"frequency_cm-1": 507, "symmetry": "A2u (∥ c)", "relative_intensity": 56, "raman_active": false, "kinetic_energy": "O 93%", "motion": "stretches W–O"}, {"frequency_cm-1": 748, "symmetry": "Eu (⊥ c)", "relative_intensity": 100, "raman_active": false, "kinetic_energy": "O 90%", "motion": "stretches W–O antisymmetrically"}, {"frequency_cm-1": 784, "symmetry": "Eu (⊥ c)", "relative_intensity": 12, "raman_active": false, "kinetic_energy": "O 92%", "motion": "stretches W–O antisymmetrically"}, {"frequency_cm-1": 831, "symmetry": "A2u (∥ c)", "relative_intensity": 13, "raman_active": false, "kinetic_energy": "O 99%", "motion": "stretches W–O symmetrically"}, {"frequency_cm-1": 866, "symmetry": "A1u", "relative_intensity": null, "raman_active": false, "kinetic_energy": "O 98%", "motion": "stretches W–O symmetrically"}], "all_absorbing_lines_cm-1": [61, 69, 75, 93, 111, 124, 150, 155, 225, 247, 316, 325, 342, 384, 488, 490, 507, 748, 784, 831], "their_relative_intensities": [4, 0, 0, 3, 35, 0, 0, 0, 0, 4, 34, 11, 11, 43, 4, 0, 56, 100, 12, 13]}, "structure": {"cell": {"a": 10.159, "c": 13.996}, "sites": [["Ba", "18e", 0.3291, 0, 0.25], ["W", "12c", 0, 0, 0.145], ["O", "18e", 0.8549, 0, 0.25], ["O", "36f", -0.0014, 0.1604, 0.0896]], "relaxed_in": "r²SCAN", "starting_structure": "a measured one from the Crystallography Open Database"}, "ground_state": {"method": "r²SCAN", "program": "dft", "energy_above_hull_meV_per_atom": 0, "magnetic_order": "none"}, "notes_on_the_results": {"notes": ["The Born charges, as means over directions and each element's atoms, are 2.93 for Ba, 5.09 for W and −2.11 for O."]}, "run_times": {"this_property": ["r²SCAN DFPT Γ-point phonons, permittivity and Born charges with their ground state (28 atoms, 3×3×3 k-mesh, 4×4×4 k-mesh for the field's response in a reduced basis): 4.2 min on 16 vCPUs (AMD EPYC)."]}}